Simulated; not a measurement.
{"formula": "Tl2Ru2O7", "space_group": "Fd-3m", "property": "magnetic ground state among collinear orders", "method": {"name": "r²SCAN", "program": "dft", "known_error": "On insulators without a U in our tests, it told rightly whether a magnet has a net moment or is an antiferromagnet in 124 of 135, missed measured ordered moments by 0.4 μB on average, and gave an order to 9 of 22 that really have none. Its competing phases and elements may have used one too. Put on one zero, their energies agreed within 0.13 meV per atom in nine of ten, but about one magnetic run in fifty ended in another state."}, "notes": ["The moments are spins alone, and a site's is that within a sphere whose radius is about 0.4 of its atom's shortest bond. That holds only a third to three quarters of a 4d or 5d ion's spin.", "A label such as O2 counts that element's sites, in the structure's order.", "The values with spin–orbit coupling rest on a further run, with no atom moved and the spins started along c. All the others leave it out.", "The magnetic orders were compared without spin–orbit coupling, which is strong on Ru, and can change which is lowest."], "caution": "Some of these results are doubtful; see the notes after them.", "structure": {"origin_choice": 2, "cell": {"a": 10.217}, "sites": [["Tl", "16c", 0, 0, 0], ["Ru", "16d", 0.5, 0.5, 0.5], ["O", "8a", 0.125, 0.125, 0.125], ["O", "48f", 0.4244, 0.125, 0.125]], "relaxed_in": "r²SCAN", "starting_structure": "a calculated one from the Materials Project"}, "values": {"magnetic_order": "antiferromagnetic", "kind_of_order_is_decided_in_this_method": false, "net_moment_μB_per_formula_unit": 0.0, "site_moments_μB": {"Ru": [1.11, -1.11], "O2": [0.05, -0.05, 0.0]}, "with_spin_orbit": {"sizes_of_spin_moments_μB": {"Ru": 1.1}}, "without_it_on_the_same_k_points": {"sizes_of_spin_moments_μB": {"Ru": 1.11}}, "list_of_orders": [{"order": "the ground state's order (spins opposed in 2/3 of the Ru–Ru pairs at 3.62 Å and 2/3 at 6.26 Å)", "energy_meV_per_magnetic_atom": -14.4}, {"order": "spins opposed in half of the Ru–Ru pairs at 3.62 Å and half at 6.26 Å", "energy_meV_per_magnetic_atom": -9.8}, {"order": "spins opposed in 2/3 of the Ru–Ru pairs at 3.62 Å and 1/3 at 6.26 Å", "energy_meV_per_magnetic_atom": -9.6}, {"order": "parallel spins", "energy_meV_per_magnetic_atom": 0}]}, "ground_state": {"method": "r²SCAN", "program": "dft", "energy_above_hull_meV_per_atom": 0}, "notes_on_the_results": {"notes": ["By their coarse meshes of k-points, the list's energies can be several meV off.", "The magnetic order is undecided, since the states that were compared may fill their orbitals differently. The values are for the one that ends lowest. Spins are opposed in 2/3 of the Ru–Ru pairs at 3.61 Å. The spins form alternating (100) layers, 2.6 Å apart.", "This is the lowest state found from six collinear starts. The list's distances and energies, per Ru, are from rougher runs with fewer k-points, on the structure relaxed from parallel spins. With the two compared states relaxed and with the full k-points, this state lies 24 meV per Ru below parallel spins. The list leaves out further states, from +7.2 up.", "This order drops a symmetry axis through the Ru ions, whose partly filled d level can then take a filling of its orbitals that parallel spins may have missed. So its difference from parallel spins may not be a coupling of the spins, and the order is in doubt.", "In its magnetic order, a distortion shifts atoms by up to 0.03 Å, which is averaged out in the structure that is given.", "Without a U, the gap in r²SCAN of a compound with moments on an open d shell can be several times too narrow."]}}